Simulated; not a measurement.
{"formula": "Sc6Ti7Ni16", "space_group": "Fm-3m", "property": "relaxed structure and formation energy", "method": {"name": "r²SCAN", "program": "dft", "known_error": "On alloys and other crystals with few anions or none in our tests, it missed measured formation enthalpies by 0.05 eV per atom and volumes by 1.5% on average. Its competing phases and elements may have used any of our builds. Put on one zero, their energies agreed within 0.13 meV per atom in nine of ten, but about one magnetic run in fifty ended in another state."}, "notes": ["A learned potential took the relaxation's first steps, and DFT finished it. No distortion of lower symmetry was looked for, except any that an order of spins or orbitals brings, so the crystal may be unstable against one.", "The hull is built from a list of measured and predicted phases of these elements, in the same method. Most of those were relaxed by a learned potential and then loosely by DFT, which in a few left the potential's cell as it was.", "In our tests the cohesive energies of 22 transition metals missed by 0.4 eV per atom on average, and a compound carries its elements' errors in proportion.", "The states at the Fermi level are averaged over about 0.1 eV.", "A label such as Ti1 counts that element's sites, in the structure's order.", "The formation energy is relative to hcp Sc (ferromagnetic in r²SCAN, unlike the real metal; the moments lower that metal by about 40 meV per Sc atom), ω-Ti (lower in r²SCAN than its usual form) and ferromagnetic fcc Ni.", "Our list of phases has no other structure of this formula, so none was compared."], "values": {"formation_energy_eV_per_atom": -0.462, "energy_above_hull_meV_per_atom": 0, "cohesive_energy_eV_per_atom": 4.99, "band_gap_eV": 0.0, "states_at_fermi_level_per_eV_per_atom": 0.35, "unenhanced_sommerfeld_coefficient_mJ_per_K2_per_mol_of_atoms": 0.84, "density_g_per_cm3": 6.25, "volume_Å3_per_atom": 14.15, "magnetic_order": "none", "dimensions_of_bonding": 3, "is_polar": false, "nearest_neighbours_Å": {"Ti–Ni": 2.41, "Sc–Ni": 2.89}, "neighbours": {"Sc": "8 Ni (4 at 2.89 and 4 at 2.92 Å), 4 Ti at 3.00 Å and 4 Sc at 3.39 Å", "Ti1": "8 Ni at 2.45 Å [cube]", "Ti2": "8 Ni (4 at 2.41 and 4 at 2.59 Å) and 4 Sc at 3.00 Å [icosahedron]", "Ni1": "4 Ti (1 at 2.45 and 3 at 2.59 Å), 6 Ni (3 at 2.59 and 3 at 2.83 Å) and 3 Sc at 2.89 Å", "Ni2": "3 Ti at 2.41 Å, 6 Ni (3 at 2.53 and 3 at 2.59 Å) and 3 Sc at 2.92 Å [icosahedron]"}, "lowest_mixture_of_other_formulas": [{"formula": "Sc2TiNi3", "space_group": "Immm", "share_of_atoms": 0.621, "formation_energy_eV_per_atom": -0.458, "structure_is_by_analogy": true}, {"formula": "TiNi3", "space_group": "P6_3/mmc", "share_of_atoms": 0.207, "formation_energy_eV_per_atom": -0.465, "structure_is_from": "the Materials Project"}, {"formula": "TiNi", "space_group": "Cmcm", "share_of_atoms": 0.172, "formation_energy_eV_per_atom": -0.4, "structure_is_from": "the Materials Project"}], "energy_above_that_mixture_meV_per_atom": -12}, "structure": {"cell": {"a": 11.796}, "sites": [["Sc", "24e", 0.297, 0, 0], ["Ti", "4a", 0, 0, 0], ["Ti", "24d", 0, 0.25, 0.25], ["Ni", "32f", 0.1198, 0.1198, 0.1198], ["Ni", "32f", 0.3259, 0.3259, 0.3259]], "relaxed_in": "r²SCAN", "before_relaxation": {"source": "a guess, made by putting other elements into another crystal's structure, and relaxing or resizing it with learned potentials", "space_group": "Fm-3m", "cell": {"a": 11.83}, "sites": [["Sc", "24e", 0.2905, 0, 0], ["Ti", "4a", 0, 0, 0], ["Ti", "24d", 0, 0.25, 0.25], ["Ni", "32f", 0.1194, 0.1194, 0.1194], ["Ni", "32f", 0.3268, 0.3268, 0.3268]]}}, "notes_on_the_results": {"notes": ["The relaxed crystal is itself among the listed phases, one built by analogy with a form of Sc₆Ni₁₆Ge₇.", "No lower state came from starting with parallel spins."]}, "run_times": {"relaxation_and_ground_state": ["The learned potential PET-OMat, first guess at the structure, which DFT may not use (29 atoms): 20 s on 4 vCPUs (AMD EPYC).", "r²SCAN single point, 2 runs (29 atoms): 25 s (5×5×5 k-mesh, light settings) and 35 s (3×3×3 k-mesh, spin-polarised) on 4 vCPUs (Intel Xeon).", "r²SCAN single point, 3 runs (29 atoms): from 16 s to 22 s (both of those: 5×5×5 k-mesh, spin-polarised, light settings) on 16 vCPUs (Intel Xeon), summing to 58 s.", "r²SCAN relaxation (29 atoms, 5×5×5 k-mesh, 6 steps): 23 s on 16 vCPUs (Intel Xeon).", "r²SCAN single point with band energies (29 atoms, 5×5×5 k-mesh, bands at 29 k-points): 16 s on 16 vCPUs (Intel Xeon).", "Together these used 31 vCPU-minutes."]}}